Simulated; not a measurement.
{"formula": "Ba4P2S", "space_group": "Fd-3m", "property": "band gap under pressure", "method": {"name": "r²SCAN+rVV10, from cells of slightly less and more volume with the shape and atoms relaxed, at 0 K", "program": "dft", "known_error": "In our tests of r²SCAN on nine mostly stiff crystals without moments, the gap's dE/d ln V was on average 1.0 eV from the measured one and its dE/dP 7 meV per GPa, though a soft crystal's error per GPa can be many times that."}, "notes": ["The remaining notes are on the crystal's structure and ground state.", "The gap in r²SCAN+rVV10 is typically 20 to 30% too narrow, by our tests."], "caution": "Some of these results are doubtful; see the notes after them.", "values": {"gap_slope_with_pressure_meV_per_GPa": -4.3, "gap_slope_with_log_volume_eV": 0.13, "least_direct_gap_slope_with_log_volume_eV": 0.13, "hydrostatic_bulk_modulus_GPa": 30.4}, "structure": {"origin_choice": 2, "cell": {"a": 13.28}, "sites": [["Ba", "32e", 0.2395, 0.2395, 0.2395], ["P", "16c", 0, 0, 0], ["S", "8b", 0.375, 0.375, 0.375]], "relaxed_in": "r²SCAN+rVV10", "starting_structure": "a calculated one from the Alexandria database"}, "ground_state": {"method": "r²SCAN+rVV10", "program": "dft", "energy_above_hull_meV_per_atom": 153, "band_gap_eV": 1.25, "magnetic_order": "none"}, "notes_on_the_results": {"notes": ["With 2% less and more volume (steps of 0.02 in ln V), and the shape and atoms relaxed, the pressure changes by +0.63 and −0.58 GPa, which is a bulk modulus of 30.4 GPa.", "The r²SCAN+rVV10 gap changes by −3 meV when squeezed and by +2 meV when stretched, so dE/d ln V is 0.13 eV and dE/dP is −4.3 meV per GPa.", "The gap stays direct, so the least direct gap has nearly the same slope.", "A slope of under 1 eV in the volume is within the method's error, so even its sign is unsure.", "The remaining notes are on the crystal's structure and ground state.", "The crystal lies 153 meV per atom above another structure of this formula, one from our own calculations in space group I-42d."]}, "run_times": {"this_property": ["r²SCAN+rVV10 relaxation in a fixed cell, 3 runs (14 atoms, 4×4×4 k-mesh): from 7 s (1 step) to 11 s (3 steps) on 16 vCPUs (AMD EPYC), summing to 28 s.", "r²SCAN+rVV10 single point with band energies, 3 runs (14 atoms, 16 k-points): from 15 s (bands at 8 k-points) to 21 s (bands at 16 k-points) on 4 vCPUs (AMD EPYC), summing to 55 s.", "Together these used 11 vCPU-minutes."]}}